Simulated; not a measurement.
{"formula": "Li3BaFeN3", "space_group": "R-3", "property": "electric field gradients and quadrupole couplings", "method": {"name": "r²SCAN", "program": "dft", "known_error": "In our tests on 74 crystals, none a known magnet or with a U, 83 quadrupole couplings lay typically 10% from the measured ones, but small ones can be far off, and in four salts with nearly degenerate d orbitals Fe's Mössbauer splittings were mostly 1.6 to 3 times too large."}, "notes": ["The gradients are for atoms at rest. Vzz is the tensor's principal value of largest size. A coupling is the size of eQVzz/h, for the isotope's tabulated quadrupole moment Q (Stone, IAEA, INDC(NDS)-0833, 2021).", "The gradients are those of the magnetic state, whose order, uneven filling of the orbitals or slight distortion can give a site a gradient or an asymmetry that the structure's symmetry forbids. Where it makes a site's atoms differ, the largest is given. An NQR line leaves out the hyperfine field of that order, which would split it.", "The remaining notes are on the crystal's structure and ground state.", "r²SCAN can choose the wrong magnetic order, or give one to a crystal that really has none."], "caution": "Some of these results are doubtful; see the notes after them.", "values": {"sites": {"Li": {"Vzz_1e21_V_per_m2": 0.141, "asymmetry": 0.88, "isotope": "7Li", "quadrupole_coupling_size_MHz": 0.136, "highest_NQR_line_MHz": 0.076}, "Ba": {"Vzz_1e21_V_per_m2": -15.0, "asymmetry": 0.0, "isotope": "137Ba", "quadrupole_coupling_size_MHz": 85.7, "highest_NQR_line_MHz": 42.8}, "Fe": {"Vzz_1e21_V_per_m2": -8.53, "asymmetry": 0.0}, "N": {"Vzz_1e21_V_per_m2": -1.67, "asymmetry": 0.2, "Vzz_axis": "at 84° to its shortest bond (to Fe)", "isotope": "14N", "quadrupole_coupling_size_MHz": 0.827, "highest_NQR_line_MHz": 0.662}}}, "structure": {"cell": {"a": 5.891, "c": 20.662}, "sites": [["Li", "18f", 0.0389, 0.2948, 0.1994], ["Ba", "6c", 0, 0, 0.3436], ["Fe", "6c", 0, 0, 0.0878], ["N", "18f", 0.0057, 0.2933, 0.0962]], "relaxed_in": "r²SCAN", "starting_structure": "a calculated one, made by putting other elements into a structure from the Materials Project or the Crystallography Open Database and relaxing it with the learned potential PET-OMat"}, "ground_state": {"method": "r²SCAN", "program": "dft", "energy_above_hull_meV_per_atom": 17, "magnetic_order": "antiferromagnetic"}, "notes_on_the_results": {"notes": ["By Löwdin's projections, N's p orbital along the axis of Vzz holds 1.55 electrons, and the two across it 1.43 each on average. These counts move charge from anions to cations, so they compare only between sites with like neighbours, and to about 0.03 electron. In our tests an imbalance of under 0.2 electron followed the gradient poorly.", "Where the asymmetry is near 1, Vzz's sign and axis say little.", "The remaining notes are on the crystal's structure and ground state.", "Without a U, the gap in r²SCAN of a compound with moments on an open d shell can be several times too narrow."]}, "run_times": {"this_property": ["r²SCAN single point with electric field gradients (32 atoms, 98 k-points, spin-polarised): 42 s on 16 vCPUs (Intel Xeon).", "r²SCAN single point (32 atoms, 98 k-points, spin-polarised): 67 s on 16 vCPUs (Intel Xeon).", "Together these used 29 vCPU-minutes."]}}